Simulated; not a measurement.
{"formula": "Mn3Ni", "space_group": "P6_3/mmc", "property": "surface energy and work function", "of": {"face": "(1 0 -1 1)", "terminations": ["MnNi, with MnNi at 0.47 Å beneath it as cut", "2 Mn, with 2 Mn at 0.39 Å beneath it as cut"]}, "method": {"name": "r²SCAN on a slab", "program": "dft", "known_error": "In our r²SCAN tests on four faces of Fe and Ni, work functions were 0.25 to 1.0 eV too low, and Fe's mean surface energy matched measurement; other magnets' are untested."}, "notes": ["The slab was started in the crystal's magnetic order, and no other was tried at the face.", "The surface stress is rough: in our test on one face of a metal, it went from 0.8 to 1.9 N/m with the mesh and the thickness.", "The moments are sizes, for each element's outermost atoms, however deep those lie. Each is within a sphere whose radius is about 0.4 of its atom's shortest bond, so a change in that bond at the face changes the value by that alone.", "The cut breaks 30.1 Mn–Mn (2.56 to 2.74 Å) and 30.1 Mn–Ni (2.59 to 2.67 Å) bonds per nm², for the two new faces together.", "The slab's two sides differ, so its energy and stress are their means, and any pair of numbers is in the order of the terminations.", "The slab is bare and stoichiometric. A learned potential (PET-OMat) chose its cut and starting positions, from which r²SCAN relaxed it, with its middle held. A reconstruction may have been missed, and no other thickness was tried.", "The remaining notes are on the crystal's structure and ground state.", "r²SCAN can give a metal moments that are too large, or that the real one lacks, and can choose the wrong order.", "r²SCAN's large moments on Mn made several metals' volumes over 5% too large in our tests."], "caution": "The crystal's structure or ground state is in some doubt; see the notes after the results.", "structure": {"cell": {"a": 5.273, "c": 4.309}, "sites": [["Mn", "6h", 0.8291, 0.6582, 0.25], ["Ni", "2c", "1/3", "2/3", 0.25]], "relaxed_in": "r²SCAN", "starting_structure": "a calculated one from the Open Quantum Materials Database", "slab": {"atoms": 32, "thickness_A": 12.5, "surface_cell": {"a": 5.31, "b": 6.8, "gamma": 67.0}}}, "values": {"mean_surface_energy_J_per_m2": 1.95, "work_function_eV": [3.99, 3.51], "mean_tensile_surface_stress_averaged_over_directions_N_per_m": 0.1, "outer_atoms_move_out_from_slab_middle_A": [{"Ni": -0.29, "Mn": 0.03}, {"Mn": -0.1}], "moment_within_spheres_of_topmost_atoms_μB": [{"Ni": 0.49, "Mn": 4.22}, {"Ni": 0.54, "Mn": 3.88}], "their_moment_within_spheres_in_the_crystal_μB": [{"Ni": 0.32, "Mn": 3.7}, {"Ni": 0.32, "Mn": 3.5}]}, "ground_state": {"method": "r²SCAN", "program": "dft", "energy_above_hull_meV_per_atom": 22, "magnetic_order": "ferrimagnetic"}, "notes_on_the_results": {"notes": ["The remaining notes are on the crystal's structure and ground state.", "Another structure of this formula, one built by analogy with a form of Mn₃Fe, in space group P4/mmm, lies 15 meV per atom below the crystal.", "A non-collinear magnetic order, of which none was calculated, is likely to be lower.", "In its magnetic order, a distortion strains the crystal by up to 0.7% and shifts atoms by up to 0.07 Å, which is averaged out in the structure that is given."]}, "run_times": {"this_property": ["The learned potential PET-OMat, first guess at the structure, which DFT may not use (8 atoms): 14 s on 4 vCPUs (AMD EPYC).", "The learned potential PET-OMat, screening and relaxations of candidate slabs, 3 runs (at most 96 atoms): from 47 s (1 face) to 2.5 min (12 faces) on 16 vCPUs (AMD EPYC), summing to 4.2 min.", "r²SCAN relaxation in a fixed cell, 4 runs (spin-polarised, cell with vacuum): from 54 s (24 atoms, 63 k-points, 7 steps) to 3.1 min (32 atoms, 49 k-points, 6 steps) on 16 vCPUs (AMD EPYC), summing to 6.3 min.", "r²SCAN single point, 7 runs (spin-polarised): from 25 s (8 atoms, 1,936 k-points) to 2.3 min (32 atoms, 121 k-points, cell with vacuum) on 16 vCPUs (AMD EPYC), summing to 6.8 min.", "Together these used 4.6 vCPU-hours.", "These runs were for 4 cuts of its faces together."]}}